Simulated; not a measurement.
{"formula": "Zr2PtGe", "space_group": "P2_1/m", "property": "optical response and colour of a metal", "method": {"name": "r²SCAN", "program": "dft", "known_error": "In our tests on 21 metals, its reflectance near 633 nm missed the measured one by 4 percentage points in the median, but by 19 to 28 in copper, TiN and AuAl₂, and in an earlier test by 38 in VN."}, "notes": ["The spectrum is that of independent particles, without local fields or spin–orbit coupling. The free electrons' damping isn't calculated, but taken as 0.1 eV. The transitions between bands are smeared by 0.1 eV, and their lifetimes, which would smooth peaks and dips, are left out.", "A reflectance is a flat surface's at normal incidence, and the colour is that of its mirror reflection in daylight. They and ε are means over polarisations. The film is free-standing and has that mean ε, and the sunlight is AM1.5G. The sphere is far smaller than the wavelength, and a value for a range is a mean over photon energy.", "The lowest plasmon is taken as the first energy at which ε₁ rises through zero with an ε₂ under 2, or under 5 if that zero is sharp. The strongest peak of energy loss can lie far higher. Over 8 eV ε₁ often grazes zero, so the plasmon can be many eV wide, and another zero could have counted. Its energy hasn't been tested against measurement."], "structure": {"cell": {"a": 5.473, "b": 3.906, "c": 7.735, "beta": 110.06}, "sites": [["Zr", "2e", 0.2018, 0.25, 0.4229], ["Zr", "2e", 0.724, 0.25, 0.9315], ["Pt", "2e", 0.1312, 0.25, 0.8], ["Ge", "2e", 0.6228, 0.25, 0.2975]], "relaxed_in": "r²SCAN", "starting_structure": "a calculated one from the Alexandria database"}, "values": {"unscreened_plasma_energy_of_free_electrons_eV": 3.67, "least_unscreened_plasma_energy_over_polarisations_eV": 2.94, "polarisation_of_plasmon_and_onset": "in the direction in which the crystal conducts best", "lowest_plasmon_eV": 16.47, "interband_onset_eV": null, "reflectance_percent": {"450 nm": 44, "550 nm": 45, "633 nm": 46, "650 nm": 47}, "permittivity_at_633_nm": {"ε1": 2.2, "ε2": 15}, "interband_ε2": {"0.5 eV": 61, "0.75 eV": 31, "1 eV": 30, "1.25 eV": 24, "1.5 eV": 20, "2 eV": 15, "3 eV": 13, "5 eV": 12}, "colour_CIELAB": {"L*": 73, "a*": 0, "b*": 2, "C*": 2}, "sunlight_absorbed_by_an_opaque_piece_percent": 47, "daylight_through_a_10_nm_film_percent": 30, "width_of_hyperbolic_range_eV": 0.0, "absorption_of_a_small_sphere_in_water_um2_per_um3": {"400 to 700 nm": 15, "700 to 1350 nm": 6.5}, "mean_interband_ε2_from_800_to_2500_nm": 30}, "ground_state": {"method": "r²SCAN", "program": "dft", "energy_above_hull_meV_per_atom": 54, "magnetic_order": "none"}, "notes_on_the_results": {"notes": ["The free electrons' plasma energy is 3.67 eV (4.1 along b, 3.8 at 51° from a and 2.9 at 31° from c). The plasmon is given for light polarised in the direction in which the crystal conducts best. That polarisation's ε₁ first rises through zero at 1.56 eV, but with an ε₂ of 21 that is too damped to count as a plasmon. The lowest zero that is sharp, or has little loss, is the plasmon at 16.47 eV.", "Up to 8 eV, the mean ε₂ of the transitions between bands has a local peak of 13 at 4.7 eV. For light polarised in the direction in which the crystal conducts best, the ε₂ of the transitions between bands is already over 1 at 0.3 eV, the lowest energy that is looked at, so no onset is given. A clear window, in which it stays under 1 just above the plasmon, is looked for only where the plasmon lies under 5 eV.", "At 633 nm, depending on the polarisation, the reflectance runs from 41 to 50%, a contrast of 9 points.", "The absorption of a small sphere of it in water has no strong, clear peak between 0.5 and 5 eV, but rises to 42 μm² per μm³ by 5 eV. The sphere's plasmon needs ε₁ near −3.5 and a small ε₂.", "From 0.78 eV to 1.72 eV, ε₁ is negative for one polarisation and positive for another, and that is the widest of several such stretches. But to count as hyperbolic it has to be larger in size than ε₂ in both, and no such range is 0.05 eV wide. Within that stretch it comes nearest at 1.16 eV, where ε is −10 + 26i nearly perpendicular to the ab plane and 4.1 + 26i at 5° from a."]}, "run_times": {"this_property": ["r²SCAN single point with independent-particle optics (8 atoms, 378 k-points, 189-point k-mesh for the optics, 134 bands, k·p interpolation between the k-points): 88 s on 4 vCPUs (AMD EPYC)."]}}